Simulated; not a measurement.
{"formula": "ScMgPdAg", "space_group": "F-43m", "property": "plasma frequency and Fermi velocity", "method": {"name": "r²SCAN", "program": "The DFT code and BoltzTraP2 26.3.1", "known_error": "In our tests on 28 metals, its plasma frequencies missed the measured ones by 13% in the median and were mostly too high, most of all in the magnets Fe and FeSn, at 1.7 and 2.6 times the measured."}, "notes": ["BoltzTraP2 interpolated the bands from 256 irreducible k-points. The sums over the Fermi surface are at 300 K, without spin–orbit coupling. The plasma frequency is Drude's, unscreened. All electrons are taken to have one mean free path λ, which isn't calculated. Correlations that make electrons heavier are left out."], "structure": {"cell": {"a": 6.584}, "sites": [["Sc", "4a", 0, 0, 0], ["Mg", "4b", 0.5, 0.5, 0.5], ["Pd", "4c", 0.25, 0.25, 0.25], ["Ag", "4d", 0.75, 0.75, 0.75]], "relaxed_in": "r²SCAN", "starting_structure": "a calculated one from the Open Quantum Materials Database"}, "values": {"plasma_frequency_eV": 6.21, "rms_fermi_velocity_1e5_m_per_s": 6.55, "resistivity_times_mean_free_path_1e-16_ohm_m2": 8.91}, "ground_state": {"method": "r²SCAN", "program": "dft", "energy_above_hull_meV_per_atom": 27, "magnetic_order": "none"}, "notes_on_the_results": {"notes": ["On their own k-mesh, these sums have 0.61 states per eV and atom at the Fermi level."]}, "run_times": {"this_property": ["r²SCAN single point with band energies, 5 runs (4 atoms, 9×9×9 k-mesh): from 7 s (bands at 45 k-points) to 21 s (bands at 320 k-points) on 4 vCPUs (AMD EPYC), summing to 71 s.", "BoltzTraP2, band interpolation and Boltzmann transport, 3 runs (4 atoms, 4 bands): from 9 s (45 irreducible k-points) to 11 s (256 irreducible k-points) on 4 vCPUs (Intel Xeon), summing to 30 s.", "Together these used 6.7 vCPU-minutes."]}}